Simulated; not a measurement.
{"material": "amorphous ZrSiO₄", "defect": "interstitial O", "method": "These results are calculated by density functional theory, in the hybrid HSE06 unless a key names another functional. The film is modelled by 6 periodic cells, with no surface, which were chosen from 8 for a low energy, a wide gap and few dangling bonds. First the learned potential PET-MAD-S 1.6 quenched them from the melt at about 70 K/ps, with springs to keep hot anions from pairing. r²SCAN then aged each by keeping whichever of over 100 local disturbances lowered it, and r²SCAN+rVV10 relaxed it to zero stress. Plain r²SCAN then relaxed its atoms once more. Each site is a random hollow of a cell. The film only relaxes about the defect, and isn't melted or annealed with it. The search can move the defect by a bond or more, and to another place at each charge. Our plane-wave PAW DFT code relaxed each charge at fixed volume and spin, first in r²SCAN (500 eV) from distorted starts and from the neighbouring charges' structures, and then in HSE06 (450 eV) from the best of those, at Γ. Spin–orbit coupling and zero-point motion are left out. Charged cells have Kumagai and Oba's correction, and vertical levels that of Gake et al., both in our own code, with the film's dielectric constants from perturbation theory in r²SCAN, at Γ in one to three of its cells.", "known_error": "In our tests, mostly on vacancies, H and main-group guests in oxides and nitrides, a site's thermodynamic level in HSE06 moved by 0.05 eV in VASP at the same structures (root mean square), by 0.2 in a cell four times as large, and by 0.2 with 60% more starts, which moved a mean of six sites by 0.1. Most hardly moved, and a few by 1 eV or more. Those starts moved HSE06's vertical levels by 0.4 eV, and formation energies in both HSE06 and r²SCAN by 0.2, apart from two sites in Si₃N₄. Where we compared them, HSE06's gaps of such cells lay from about 1.5 eV under measured ones (SiO₂ and AlN) to about 1 over (Nb₂O₅), so whether a level near an edge is in a real film's gap isn't settled.", "check_against_measurements": "In HSE06, eleven vertical levels in amorphous oxides were 0.9 eV from measured absorption, photoemission and detrapping energies (root mean square), which misses our bar of 0.6, though an absorption also has the attraction that these leave out. The error in a change was 1.2 eV, against 2.1 for predicting none. HSE06's thermodynamic levels in two silicate glasses failed against redox potentials in melts: under 80% of pairs were in order, and changes were worse than predicting none. A melt compensates each charge and these cells don't, and the errors follow the defect's charge, by about 1 eV for each unit.", "definitions": "A level is the Fermi level at which two relaxed charges are equal in energy, whatever barrier lies between them. A vertical level keeps the atoms of its first charge, and has no attraction between electron and hole. Each method's edges are its own highest filled and lowest empty levels of the same cell with nothing added. They can be tail states, and they and the film's own traps can lie on the miscoordinated atoms that a fast quench leaves. U is the level at which a charge gains an electron less that at which it loses one. It is given only at sites where every carrier is on or beside the defect, so its mean needn't be the difference of the mean levels. A carrier counts as spread if under about half of it lies in a sphere of 15 atoms' volume. So small a cell can't hold a shallow, hydrogen-like state. A state with no unpaired electron is spin-restricted. Each method has its own state of each charge, which is the lowest that it found, except that one with a spread carrier has to be 0.7 eV lower to count, and one with a carrier trapped elsewhere 0.5 eV. Charges that weren't tried can be lower, as the film itself can trap further carriers. A bond is any contact within 0.45 Å of the covalent radii's sum that no third atom bridges at over 80°. Formation energies have the Fermi level at the method's own valence edge, and exchange atoms with O₂ molecules. They leave out what the glass itself gained, where undoing the defect shows a gain. An atom's spin or share is that in its Voronoi cell.", "charges_tried": ["+1", "0", "−1", "−2"], "site": "2 of 6", "place_angstrom": [11.05, 4.45, 9.66], "the_host_cells_atoms_by_number_of_bonds_in_r2scan": {"O": {"2": 32, "3": 39, "4": 1}, "Si": {"4": 18}, "Zr": {"5": 3, "6": 7, "7": 8}}, "structure_before_relaxing_made_from_the_r2scan_host": {"lattice_angstrom": [[11.028, 0.114, 0.381], [0.112, 11.26, 0.017], [0.367, 0.01, 11.612]], "positions_angstrom": {"O1": [5.9, 6.84, 2.68], "O2": [11.51, 11.15, 10.94], "O3": [-0.08, 6.08, 7.48], "O4": [7.45, 10.49, 5.19], "O5": [1.99, 9.55, 8.91], "O6": [4.42, 2.88, 4.65], "O7": [8.17, 1.47, 6.29], "O8": [6.18, 8.03, 11.2], "O9": [11.1, 9.07, 1.96], "O10": [3.85, 5.33, 5.72], "O11": [1.14, 10.84, 6.61], "O12": [5.14, 4.31, 2.47], "O13": [6.89, -0.25, 10.3], "O14": [5.23, 5.64, 10.82], "O15": [6.33, 10.91, 7.71], "O16": [4.76, 4.67, 8.41], "O17": [9.39, 10.22, 3.48], "O18": [1.28, 6.15, 5.4], "O19": [2.7, 10.31, 11.41], "O20": [9.18, 3.65, 7.45], "O21": [5.06, 1.32, 9.52], "O22": [7.92, 8.37, 1.56], "O23": [2.5, 5.04, 3.43], "O24": [4.96, 10.0, 1.11], "O25": [2.21, 4.19, 0.99], "O26": [0.69, 2.37, -0.25], "O27": [0.73, 9.95, 4.07], "O28": [0.64, 6.53, 1.48], "O29": [8.57, 1.56, 2.5], "O30": [10.12, 5.06, 4.32], "O31": [0.73, 7.97, 10.87], "O32": [3.21, 3.15, 10.12], "O33": [4.71, 0.4, 5.49], "O34": [3.58, 7.67, 10.35], "O35": [8.69, 6.06, 6.06], "O36": [5.48, 9.4, 3.85], "O37": [2.67, 9.38, 2.21], "O38": [9.8, 10.63, 6.08], "O39": [6.49, 1.42, 3.72], "O40": [2.38, 7.22, 7.5], "O41": [5.49, 8.11, 7.44], "O42": [6.31, 1.74, 0.93], "O43": [1.35, 2.84, 3.07], "O44": [0.28, 8.41, 6.22], "O45": [6.96, 8.01, 5.37], "O46": [8.93, 7.3, 3.62], "O47": [3.3, 7.43, 4.28], "O48": [8.22, 8.9, 7.86], "O49": [6.65, 3.68, 10.05], "O50": [3.56, 2.24, 7.54], "O51": [9.72, -0.35, 8.96], "O52": [9.34, 9.4, 11.16], "O53": [7.37, 5.11, 3.98], "O54": [0.77, 3.35, 5.64], "O55": [2.47, 0.75, 9.19], "O56": [6.58, 3.38, 6.86], "O57": [9.16, 0.73, 11.39], "O58": [6.99, 6.0, 8.78], "O59": [2.14, 1.23, 4.93], "O60": [10.07, 3.92, 1.77], "O61": [9.07, 3.21, 11.47], "O62": [11.26, 11.65, 2.22], "O63": [9.76, 5.94, 11.79], "O64": [7.19, 10.71, 2.08], "O65": [4.05, 1.13, 2.92], "O66": [3.71, 9.79, 6.68], "O67": [3.67, 7.16, 1.07], "O68": [7.88, 1.68, 8.68], "O69": [7.44, 4.88, 1.45], "O70": [4.62, 10.0, 9.46], "O71": [3.1, 1.89, 0.81], "O72": [10.48, 1.61, 4.68], "Si73": [2.78, 5.98, 4.74], "Si74": [9.98, 10.76, 10.54], "Si75": [8.7, 5.94, 4.43], "Si76": [4.84, 7.13, 11.24], "Si77": [7.92, 2.66, 7.37], "Si78": [7.03, 1.06, 2.18], "Si79": [4.93, 1.39, 4.27], "Si80": [2.52, 2.94, 11.58], "Si81": [6.42, 5.31, 2.64], "Si82": [0.9, 2.18, 4.51], "Si83": [8.86, 4.54, 0.78], "Si84": [5.93, 5.01, 9.49], "Si85": [1.97, 10.68, 10.0], "Si86": [0.98, 7.07, 6.77], "Si87": [5.77, 11.04, 9.24], "Si88": [3.6, 1.94, 9.15], "Si89": [0.27, 9.91, 5.64], "Si90": [10.96, 10.26, 3.03], "Zr91": [4.66, 3.81, 6.65], "Zr92": [7.49, 2.06, 10.69], "Zr93": [2.79, 0.36, 6.58], "Zr94": [4.33, 8.17, 2.81], "Zr95": [1.81, 8.16, 0.52], "Zr96": [3.41, 11.06, 1.43], "Zr97": [10.44, 4.83, 6.52], "Zr98": [10.13, 1.74, 1.04], "Zr99": [8.72, 0.71, 4.54], "Zr100": [6.85, 9.54, 0.31], "Zr101": [3.47, 3.27, 2.59], "Zr102": [7.64, 8.94, 3.62], "Zr103": [0.59, 4.82, 2.38], "Zr104": [3.64, 8.48, 8.39], "Zr105": [9.83, 7.77, 0.8], "Zr106": [5.68, 9.64, 5.95], "Zr107": [8.45, 10.87, 7.6], "Zr108": [7.38, 7.28, 7.28], "O109": [11.05, 4.45, 9.66]}}, "gap_in_hse06_ev": 5.5, "gap_in_r2scan_ev": 4.24, "levels": [{"charges": "+1/0", "above_valence_edge_in_hse06_ev": 1.32, "below_conduction_edge_in_hse06_ev": 4.18, "above_valence_edge_in_r2scan_ev": 0.46}, {"charges": "0/−1", "above_valence_edge_in_hse06_ev": 2.77, "below_conduction_edge_in_hse06_ev": 2.73, "above_valence_edge_in_r2scan_ev": 1.49}, {"charges": "−1/−2", "above_valence_edge_in_hse06_ev": 0.88, "below_conduction_edge_in_hse06_ev": 4.62, "above_valence_edge_in_r2scan_ev": 0.2}, {"charges": "0/−2", "above_valence_edge_in_hse06_ev": 1.83, "below_conduction_edge_in_hse06_ev": 3.67, "above_valence_edge_in_r2scan_ev": 0.84}], "vertical_levels": [{"from_charge": "+1", "to_charge": "0", "above_valence_edge_in_hse06_ev": 3.57, "below_conduction_edge_in_hse06_ev": 1.92}, {"from_charge": "−1", "to_charge": "−2", "above_valence_edge_in_hse06_ev": 3.02, "below_conduction_edge_in_hse06_ev": 2.48}], "u_by_charge_in_hse06_ev": {"0": 1.46, "−1": -1.89}, "states_in_hse06": [{"charge": "+1", "unpaired_electrons": 1, "carriers": "on or beside the defect", "lowest_of_the_charges_tried_at_fermi_levels": "below 1.32 eV", "formation_energy_in_hse06_ev": -0.35, "formation_energy_in_r2scan_ev": 0.44, "correction_included_in_hse06_ev": 0.23, "bonds_of_the_added_O": "Si at 1.60, Zr at 1.99 Å", "O_atoms_that_moved_over_1.2_angstrom_and_may_have_moved_the_defect": 2, "new_bonds_between_anions": ["O41–O45 at 1.30 Å"], "atoms_with_most_spin": [{"atom": "O41", "spin": 0.49, "from_the_added_atom_angstrom": 6.0, "bonds": "O at 1.30, Zr at 2.21, Zr at 2.85 Å"}, {"atom": "O45", "spin": 0.48, "from_the_added_atom_angstrom": 7.0, "bonds": "O at 1.30, Zr at 2.27, Zr at 2.46 Å"}], "unpaired_electrons_tried_in_either_method": [1, 3], "starts": {"HSE06": 1, "r²SCAN": 27}, "largest_force_ev_per_angstrom": 0.029, "relaxed_positions_of_atoms_that_moved_over_0.15_angstrom": {"O2": [11.31, 11.47, 11.04], "O3": [-0.39, 6.41, 7.57], "O5": [1.87, 10.02, 9.1], "O7": [8.31, 1.41, 6.36], "O8": [6.15, 8.05, 11.73], "O11": [1.29, 10.69, 6.43], "O13": [7.29, -0.97, 9.91], "O14": [5.32, 5.79, 10.73], "O16": [5.04, 5.01, 8.25], "O18": [1.32, 5.97, 5.77], "O19": [2.82, 11.23, 11.18], "O20": [9.25, 3.55, 7.74], "O21": [5.63, 1.08, 9.86], "O22": [8.18, 8.36, 1.65], "O23": [2.35, 4.98, 3.55], "O24": [5.28, 10.63, 0.43], "O27": [0.78, 10.0, 3.91], "O30": [9.96, 5.63, 3.72], "O31": [0.92, 7.97, 10.84], "O32": [2.96, 3.44, 10.01], "O33": [4.56, 0.41, 5.42], "O34": [3.62, 7.82, 10.6], "O35": [8.96, 5.64, 6.14], "O36": [5.5, 9.17, 4.03], "O37": [3.12, 9.41, 1.83], "O40": [2.13, 7.5, 7.71], "O41": [5.3, 7.86, 6.95], "O43": [1.35, 2.75, 2.9], "O44": [0.26, 8.35, 5.93], "O45": [6.54, 7.85, 6.55], "O46": [8.31, 7.52, 4.53], "O47": [3.04, 7.39, 4.24], "O48": [8.55, 8.81, 7.73], "O49": [6.73, 3.8, 9.95], "O50": [3.48, 2.57, 7.48], "O51": [9.89, -0.39, 8.95], "O52": [9.5, 9.34, 11.15], "O54": [0.26, 3.58, 5.06], "O55": [1.94, 1.24, 8.82], "O56": [6.68, 3.27, 6.94], "O57": [8.87, 0.61, 11.4], "O58": [7.3, 6.19, 8.96], "O59": [2.0, 1.59, 5.18], "O62": [11.13, 11.65, 2.1], "O66": [3.78, 9.98, 7.01], "O67": [3.66, 6.9, 1.21], "O68": [7.99, 1.55, 8.76], "O70": [4.83, 9.81, 9.41], "O71": [3.32, 2.21, 0.72], "O72": [10.5, 1.44, 4.55], "Si75": [8.64, 5.93, 4.57], "Si76": [4.87, 7.14, 11.42], "Si77": [8.0, 2.56, 7.48], "Si82": [0.79, 2.23, 4.34], "Si84": [6.1, 5.19, 9.44], "Si85": [1.77, 11.33, 10.0], "Si86": [0.87, 7.18, 6.82], "Si87": [6.0, 10.87, 9.3], "Si88": [2.36, 2.85, 8.65], "Si89": [0.3, 9.9, 5.47], "Zr91": [4.83, 3.9, 6.64], "Zr92": [7.24, 2.08, 10.65], "Zr93": [2.73, 0.52, 6.67], "Zr94": [4.28, 8.02, 2.89], "Zr95": [1.84, 7.98, 0.66], "Zr96": [3.7, 11.32, 1.09], "Zr97": [10.81, 4.51, 7.13], "Zr100": [7.02, 9.57, 0.27], "Zr104": [3.27, 8.79, 8.72], "Zr105": [9.96, 7.71, 0.68], "Zr106": [5.59, 9.84, 6.01], "Zr108": [8.53, 6.95, 7.67], "O109": [12.18, 3.79, 8.39]}}, {"charge": "0", "unpaired_electrons": 0, "carriers": "on or beside the defect", "lowest_of_the_charges_tried_at_fermi_levels": "above 1.32 eV and below 1.83 eV", "formation_energy_in_hse06_ev": 0.96, "formation_energy_in_r2scan_ev": 0.9, "bonds_of_the_added_O": "Si at 1.59, Zr at 2.04 Å", "O_atoms_that_moved_over_1.2_angstrom_and_may_have_moved_the_defect": 3, "new_bonds_between_anions": ["O41–O45 at 1.46 Å"], "other_minima": [{"uncorrected_energy_over_this_in_hse06_ev": 0.13, "unpaired_electrons": 0}, {"uncorrected_energy_over_this_in_hse06_ev": 0.25, "unpaired_electrons": 0}], "unpaired_electrons_tried_in_either_method": [0, 2], "starts": {"HSE06": 4, "r²SCAN": 37}, "largest_force_ev_per_angstrom": 0.034, "relaxed_positions_of_atoms_that_moved_over_0.15_angstrom": {"O2": [11.32, 11.39, 11.01], "O3": [-0.2, 6.31, 7.58], "O5": [1.92, 9.92, 9.06], "O8": [6.15, 8.04, 11.7], "O11": [1.23, 10.76, 6.42], "O13": [7.23, -0.96, 9.87], "O14": [5.33, 5.78, 10.68], "O16": [4.93, 4.91, 8.25], "O18": [1.36, 6.01, 5.66], "O19": [2.79, 11.24, 11.15], "O20": [9.25, 3.49, 7.63], "O21": [5.65, 1.17, 9.91], "O22": [8.16, 8.32, 1.68], "O24": [5.27, 10.62, 0.44], "O30": [9.85, 5.86, 3.64], "O31": [0.89, 7.93, 10.86], "O32": [2.83, 3.43, 9.98], "O33": [4.5, 0.41, 5.38], "O34": [3.64, 7.82, 10.55], "O35": [8.89, 5.68, 6.16], "O37": [3.08, 9.41, 1.78], "O40": [2.27, 7.47, 7.61], "O41": [5.59, 8.24, 7.55], "O43": [1.34, 2.74, 2.89], "O44": [0.3, 8.36, 5.98], "O45": [5.77, 7.71, 6.2], "O46": [8.05, 7.5, 4.75], "O47": [3.11, 7.39, 4.2], "O48": [8.35, 8.8, 7.56], "O49": [6.77, 3.83, 9.93], "O50": [3.45, 2.51, 7.49], "O51": [9.84, -0.48, 8.94], "O52": [9.47, 9.33, 11.18], "O54": [0.14, 3.79, 4.83], "O55": [1.89, 1.19, 8.78], "O56": [6.64, 3.26, 6.93], "O57": [8.89, 0.6, 11.38], "O58": [7.18, 6.15, 8.73], "O59": [1.9, 1.74, 5.26], "O62": [11.1, 11.61, 2.13], "O66": [3.72, 9.97, 6.9], "O67": [3.67, 6.89, 1.17], "O68": [8.0, 1.56, 8.76], "O71": [3.28, 2.22, 0.68], "Si75": [8.58, 5.95, 4.59], "Si77": [7.98, 2.54, 7.46], "Si80": [2.47, 3.09, 11.53], "Si82": [0.72, 2.33, 4.34], "Si84": [6.07, 5.16, 9.37], "Si85": [1.78, 11.23, 9.93], "Si87": [5.96, 10.97, 9.29], "Si88": [2.27, 2.82, 8.6], "Zr92": [7.28, 2.12, 10.65], "Zr93": [2.69, 0.54, 6.63], "Zr95": [1.84, 7.94, 0.64], "Zr96": [3.67, 11.32, 1.05], "Zr97": [10.72, 4.63, 7.08], "Zr100": [7.01, 9.56, 0.24], "Zr102": [7.55, 9.0, 3.49], "Zr103": [0.46, 4.79, 2.51], "Zr104": [3.41, 8.74, 8.62], "Zr105": [9.95, 7.67, 0.71], "Zr106": [5.57, 9.84, 6.04], "Zr108": [7.61, 7.15, 7.11], "O109": [12.12, 3.72, 8.26]}}, {"charge": "−1", "unpaired_electrons": 1, "carriers": "on or beside the defect", "formation_energy_in_hse06_ev": 3.73, "formation_energy_in_r2scan_ev": 2.39, "correction_included_in_hse06_ev": -0.01, "bonds_of_the_added_O": "Si at 1.65, Zr at 2.65 Å", "O_atoms_that_moved_over_1.2_angstrom_and_may_have_moved_the_defect": 1, "atoms_with_most_spin": [{"atom": "O109", "spin": 0.81}, {"atom": "O54", "spin": 0.14, "from_the_added_atom_angstrom": 2.4, "bonds": "Si at 1.63, Zr at 2.01 Å"}], "other_minima": [{"uncorrected_energy_over_this_in_hse06_ev": -0.44, "unpaired_electrons": 1, "carriers": "some trapped elsewhere in the film"}], "unpaired_electrons_tried_in_either_method": [1], "starts": {"HSE06": 2, "r²SCAN": 40}, "largest_force_ev_per_angstrom": 0.024, "relaxed_positions_of_atoms_that_moved_over_0.15_angstrom": {"O1": [5.96, 7.02, 2.72], "O2": [11.4, 11.39, 11.06], "O4": [7.53, 10.38, 5.08], "O5": [2.01, 9.61, 9.55], "O8": [6.46, 7.77, 11.45], "O9": [11.46, 9.18, 1.82], "O10": [3.98, 5.4, 5.65], "O11": [1.29, 10.65, 6.64], "O12": [5.09, 4.52, 2.47], "O13": [7.06, -1.02, 9.8], "O14": [5.03, 5.69, 10.74], "O15": [6.42, 10.98, 7.55], "O17": [9.49, 10.08, 3.45], "O18": [1.39, 6.07, 5.58], "O19": [2.82, 11.08, 11.35], "O21": [5.61, 1.13, 9.98], "O22": [8.24, 8.31, 1.58], "O24": [5.28, 10.24, 0.38], "O25": [2.0, 4.33, 1.06], "O28": [-0.04, 6.41, 1.93], "O30": [10.02, 4.95, 4.55], "O31": [1.18, 7.55, 11.09], "O32": [2.82, 3.38, 10.01], "O34": [4.05, 8.1, 10.25], "O35": [8.57, 5.94, 6.25], "O37": [3.16, 9.79, 1.89], "O40": [2.25, 7.45, 7.66], "O41": [5.49, 8.27, 7.58], "O42": [6.18, 1.54, 0.98], "O44": [0.29, 8.34, 6.04], "O45": [6.78, 7.97, 5.43], "O46": [8.84, 7.27, 3.93], "O47": [3.18, 7.47, 4.19], "O48": [8.4, 8.81, 7.69], "O50": [3.36, 2.43, 7.44], "O52": [9.6, 9.31, 11.1], "O55": [1.99, 1.03, 8.9], "O56": [6.54, 3.22, 6.88], "O57": [8.93, 0.6, 11.36], "O61": [8.96, 3.15, 11.58], "O62": [11.1, 11.7, 2.23], "O64": [7.19, 10.54, 2.06], "O66": [3.71, 9.7, 6.46], "O67": [3.63, 7.4, 0.95], "O70": [4.33, 10.57, 8.88], "O71": [3.3, 2.31, 0.7], "Si75": [8.62, 5.86, 4.62], "Si76": [4.98, 7.21, 11.25], "Si78": [7.02, 0.89, 2.19], "Si80": [2.45, 3.13, 11.59], "Si85": [1.88, 11.12, 10.05], "Si87": [5.87, 11.02, 9.14], "Si88": [2.32, 2.65, 8.67], "Zr92": [7.28, 2.07, 10.65], "Zr95": [2.12, 8.77, 0.07], "Zr96": [4.01, 11.47, 1.03], "Zr97": [10.44, 4.76, 6.71], "Zr99": [8.82, 0.57, 4.54], "Zr100": [7.12, 9.41, 0.18], "Zr103": [0.43, 4.72, 2.55], "Zr104": [3.65, 8.69, 8.31], "Zr105": [10.1, 7.59, 0.85], "O109": [12.05, 3.6, 8.47]}}, {"charge": "−2", "unpaired_electrons": 0, "lowest_of_the_charges_tried_at_fermi_levels": "above 1.83 eV", "formation_energy_in_hse06_ev": 4.61, "formation_energy_in_r2scan_ev": 2.58, "correction_included_in_hse06_ev": 0.22, "bonds_of_the_added_O": "Si at 1.59, Zr at 2.08 Å", "O_atoms_that_moved_over_1.2_angstrom_and_may_have_moved_the_defect": 1, "unpaired_electrons_tried_in_either_method": [0], "starts": {"HSE06": 2, "r²SCAN": 21}, "largest_force_ev_per_angstrom": 0.014, "relaxed_positions_of_atoms_that_moved_over_0.15_angstrom": {"O1": [6.01, 7.1, 2.74], "O2": [11.41, 11.4, 11.07], "O4": [7.53, 10.35, 5.12], "O5": [1.99, 9.63, 9.55], "O7": [8.23, 1.3, 6.34], "O8": [6.46, 7.67, 11.45], "O9": [11.49, 9.12, 1.91], "O10": [4.03, 5.41, 5.61], "O11": [1.27, 10.7, 6.66], "O12": [5.08, 4.61, 2.41], "O13": [7.04, -1.11, 9.84], "O14": [4.92, 5.67, 10.74], "O17": [9.51, 10.05, 3.51], "O18": [1.46, 6.08, 5.55], "O19": [2.86, 11.12, 11.32], "O21": [5.63, 1.0, 10.18], "O22": [8.3, 8.23, 1.63], "O24": [5.32, 10.1, 0.52], "O25": [2.07, 4.35, 1.03], "O27": [0.86, 10.02, 4.03], "O28": [-0.02, 6.28, 2.09], "O29": [8.54, 1.39, 2.52], "O30": [9.88, 4.94, 4.7], "O31": [1.2, 7.56, 11.16], "O32": [2.73, 3.42, 9.92], "O34": [4.04, 8.12, 10.27], "O35": [8.3, 5.91, 6.38], "O37": [3.13, 9.86, 1.84], "O39": [6.44, 1.24, 3.7], "O40": [2.23, 7.45, 7.66], "O41": [5.43, 8.3, 7.62], "O42": [6.18, 1.48, 1.01], "O43": [1.47, 2.64, 2.89], "O44": [0.32, 8.36, 6.02], "O45": [6.68, 8.0, 5.47], "O46": [8.78, 7.25, 4.07], "O47": [3.21, 7.45, 4.09], "O48": [8.4, 8.78, 7.7], "O49": [6.54, 3.76, 10.13], "O50": [3.32, 2.48, 7.41], "O52": [9.6, 9.34, 11.17], "O53": [7.17, 5.14, 4.12], "O54": [0.8, 3.49, 5.12], "O55": [1.95, 1.06, 8.86], "O56": [6.52, 3.16, 6.87], "O57": [8.95, 0.65, 11.37], "O58": [6.87, 6.13, 8.96], "O60": [9.99, 3.79, 1.97], "O61": [8.94, 3.17, 11.67], "O63": [9.9, 5.79, 11.82], "O64": [7.25, 10.48, 2.08], "O65": [4.04, 1.26, 2.77], "O66": [3.67, 9.76, 6.5], "O67": [3.63, 7.43, 0.95], "O69": [7.51, 5.04, 1.6], "O70": [4.33, 10.57, 8.94], "O71": [3.36, 2.35, 0.57], "Si75": [8.51, 5.84, 4.79], "Si77": [7.9, 2.5, 7.38], "Si78": [7.04, 0.83, 2.21], "Si80": [2.45, 3.18, 11.52], "Si81": [6.41, 5.5, 2.71], "Si82": [0.97, 2.07, 4.35], "Si83": [8.88, 4.51, 0.94], "Si85": [1.88, 11.16, 10.02], "Si88": [2.16, 2.72, 8.58], "Zr92": [7.31, 2.09, 10.7], "Zr94": [4.24, 8.39, 2.74], "Zr95": [2.13, 8.82, 0.09], "Zr96": [4.11, 11.53, 0.91], "Zr97": [10.71, 4.49, 6.92], "Zr99": [8.8, 0.53, 4.56], "Zr100": [7.16, 9.29, 0.23], "Zr101": [3.46, 3.45, 2.43], "Zr102": [7.6, 8.77, 3.62], "Zr103": [0.36, 4.61, 2.88], "Zr104": [3.59, 8.71, 8.33], "Zr105": [10.19, 7.5, 1.03], "Zr107": [8.51, 10.72, 7.67], "Zr108": [7.25, 7.29, 7.38], "O109": [11.93, 3.54, 8.3]}}]}